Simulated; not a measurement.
{"formula": "TbMoB4", "space_group": "Pbam", "property": "Bader charges", "method": {"name": "r²SCAN, with Bader's analysis of the density", "program": "our DFT code", "known_error": "In our tests on ten compounds of lanthanides with 4f in the core, our DFT code's charge on the lanthanide was 0.03 to 0.08 e higher than VASP's, and no other element's differed by more."}, "notes": ["Sites are numbered by element in the order of the structure's list, and are given only where an element's atoms differ by 0.05 e or more.", "A Bader charge is not an oxidation state: in a salt it's usually smaller, and in an alloy it also counts how the atoms share the space.", "Our own script averages the atoms' charges, and gives any maximum of the density on a bond between two like atoms of a non-metal or metalloid to those atoms.", "The remaining notes are on the crystal's structure and ground state.", "Tb is calculated as trivalent, with its 4f electrons held in the core, so their moment and levels are left out. Its PAW file is pslibrary's, regenerated with an added f projector that was set by agreement with VASP.", "In an intermetallic compound, boride, carbide or silicide of a transition metal, the gap in r²SCAN can be too wide as well as too narrow."], "structure": {"cell": {"a": 6.028, "b": 11.65, "c": 3.631}, "sites": [["Tb", "4g", 0.1269, 0.1496, 0], ["Mo", "4g", 0.1283, 0.4171, 0], ["B", "4h", 0.0243, 0.693, 0.5], ["B", "4h", 0.1137, 0.5472, 0.5], ["B", "4h", 0.1342, 0.9681, 0.5], ["B", "4h", 0.2146, 0.8142, 0.5]], "relaxed_in": "r²SCAN", "starting_structure": "a calculated one from the Materials Project"}, "values": {"mean_charges_e": {"Tb": 1.66, "Mo": 0.75, "B": -0.6}, "charges_of_unlike_sites_e": {"B1": -0.58, "B2": -0.65, "B3": -0.56, "B4": -0.62}, "mean_basin_volumes_Å3": {"Tb": 14.2, "Mo": 13.2, "B": 9.1}}, "ground_state": {"method": "r²SCAN", "program": "our DFT code", "energy_above_hull_meV_per_atom": 0, "magnetic_order_without_4f_moments": "none"}, "run_times": {"this_property": ["Our DFT code, r²SCAN single point with Bader charges (24 atoms, 162 k-points): 20 s on 16 vCPUs (AMD EPYC)."]}}